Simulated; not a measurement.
{"series": "Selective deposition: a molecule's loss from a layer of butanal on bare TiN(100), by each co-reactant", "what_changes": "the co-reactant", "about": "These values are gathered from the members' own records, and the series may have further members that aren't given here. A pair of members is compared in the methods that have both. The methods disagree on it if two put it in opposite orders, each by more than any stated margin, and it's otherwise too close to tell if one is within that margin. Signs are counted likewise. A percentage is null where the mean size is within the margin. Agreement between methods doesn't show that they're right.", "quantities": [{"quantity": "the energy of the fastest reaction's top, from the reactants, in eV", "methods_and_checks": ["Each member is the first loss from one small, full layer, of a molecule from its better-held half (or of the nearest pairs, for a disulfide). A molecule's going back as it came is left out of the losses by heat. Which sorts were searched depends on what lies near those molecules, such as a proton of the face's, so a difference between members may be their packings' doing. A lower path, or another reaction altogether, may exist. Plane-wave PAW DFT on slabs in the DFT code. Learned potentials proposed the structures, r²SCAN+rVV10 converged them, and any other method is a single point on those. Energies have no zero-point terms. The fastest of the searched reactions is taken for each member, by transition-state theory at 250 °C and 10 Pa, so its sort can change along the series. No rate can exceed the gas's collisions with a site. A star marks what is bound to the surface, and an amorphous face is one small patch, whose sites may not be typical. A product can fall back until its by-product leaves, or until a further step uses it up, which is assumed to take a second. An H atom that splits off an arriving molecule on a metal is assumed not to return. This method's transition states missed our check against measurements: r²SCAN+rVV10 put 18 of 19, mostly of small molecules on silicon and metals, lower against the gas than experiments do, and was off by 0.38 eV on average (76% of their mean size, or 3.7 decades in a rate at 250 °C), and rev-vdW-DF2 by 0.30 eV (59%). A second check judged r²SCAN+rVV10's mean errors by pass marks that we fixed beforehand. Its measurements are mostly of small molecules, and its desorptions mostly of weakly bound ones, near 200 K. The 55 free-energy barriers to desorption from metals were 22% off, mostly too high, which passes, but is no better than guessing one value for all (rev-vdW-DF2 was 30% off, mostly too low, and misses). Without Au and Ag r²SCAN+rVV10's error is 32%, which would miss. The 31 on bare oxides and graphite were 18% off, which passes (rev-vdW-DF2 was 29% off, and misses). The 20 prefactors of desorption were 1.5 decades off, mostly too high, which only just passes, but is no better than guessing one value for all. The 16 free-energy barriers to a first reaction on metals were 26% off, mostly too low, which misses (rev-vdW-DF2 was 26% off, mostly too low, and misses). The 14 free-energy barriers to a layer's decomposition on metals were 51% off, mostly too high, which misses, and is no better than guessing one value for all (rev-vdW-DF2 was 50% off, and misses). The worst was four times too high, in a perfect layer that left its fragments no free site, and 3 more layers gave no value. The 10 chances that a precursor reacts at a collision were 4.2 decades off, too high in 8, which misses, and is no better than guessing one value for all (rev-vdW-DF2 was 4.0 decades off, too high in 8, and misses). About half of those references are our estimates from the dose that saturates a face, whereas the calculation is for its best site. The 12 chances that H₂ or CH₄ reacts at a collision with a metal were 1.6 decades off, too high in 12, which passes (rev-vdW-DF2 was 1.0 decades off, too high in 10, and passes). The 43 full layers' densities were 27% off, which misses. On metals the outcome was right for 42 of 43 molecules that react on heating, and 18 of 27 that leave whole, which misses. Another 5 of its slowest cases hadn't ended. No rate was checked for a precursor of Mo, Ru or Hf, on a native oxide, or for any precursor on a layer. These are calculated steps on ideal slabs, and no forecast of whether or where a film grows, even where the methods agree. A rule that we built on such steps called 22 of 50 published cases of selective deposition rightly (44%), where always saying “no selectivity” gets 25."], "members": [{"member": "H₂ [hydrogen]", "note": "C₄H₇O* + H₂ → butanal + H*. In r²SCAN+rVV10 its products lie 1.03 eV above that top, which can matter more to its rate. Its cell is the wider one. The layer is crowded, in that its weakest molecule gains 0.4 eV less than a lone one in r²SCAN+rVV10. Any one molecule's loss can relieve that, so a fast loss may only thin the layer.", "r²SCAN+rVV10": 0.73, "rev-vdW-DF2": 0.76, "optB88-vdW": 0.76}, {"member": "H₂O [water]", "note": "C₄H₇O* + H₂O → butanal + OH*. Bonds other than its own changed too, and the energies include that. In r²SCAN+rVV10 its products lie 0.43 eV above that top, which can matter more to its rate. Its cell is the wider one. The face has rearranged under the bound molecule, in that 1 of its Ti–C bonds parted. The binding includes that, and no barrier to it was searched for. The layer is crowded, in that its weakest molecule gains 0.4 eV less than a lone one in r²SCAN+rVV10. Any one molecule's loss can relieve that, so a fast loss may only thin the layer. At the end of the path of C₄H₇O* + H₂O → butanal + OH*, what should leave has bonded to the rest of the co-reactant. So that state isn't the equation's products, and no energy is given for those on the surface. ", "r²SCAN+rVV10": -0.37, "rev-vdW-DF2": -0.31, "optB88-vdW": -0.38}], "agreement": {"margin": 0.03, "all methods": {"on_each_member's_sign": {"agree": 2, "disagree": 0}, "on_each_pair's_order": {"agree": 1, "disagree": 0}}, "rev-vdW-DF2 against r²SCAN+rVV10": {"on_each_member's_sign": {"agree": 2, "disagree": 0}, "on_each_pair's_order": {"agree": 1, "disagree": 0}, "mean_difference": 0.045, "mean_absolute_difference_as_percent_of_the_mean_size": 8.2, "mean_absolute_difference_in_changes_between_members_as_percent_of_their_mean_size": 2.7}, "optB88-vdW against r²SCAN+rVV10": {"on_each_member's_sign": {"agree": 2, "disagree": 0}, "on_each_pair's_order": {"agree": 1, "disagree": 0}, "mean_difference": 0.01, "mean_absolute_difference_as_percent_of_the_mean_size": 3.6, "mean_absolute_difference_in_changes_between_members_as_percent_of_their_mean_size": 3.6}}}, {"quantity": "the fastest reaction's barrier from the bound molecule, in eV", "methods_and_checks": ["Each member is the first loss from one small, full layer, of a molecule from its better-held half (or of the nearest pairs, for a disulfide). A molecule's going back as it came is left out of the losses by heat. Which sorts were searched depends on what lies near those molecules, such as a proton of the face's, so a difference between members may be their packings' doing. A lower path, or another reaction altogether, may exist. Plane-wave PAW DFT on slabs in the DFT code. Learned potentials proposed the structures, r²SCAN+rVV10 converged them, and any other method is a single point on those. Energies have no zero-point terms. The fastest of the searched reactions is taken for each member, by transition-state theory at 250 °C and 10 Pa, so its sort can change along the series. No rate can exceed the gas's collisions with a site. A star marks what is bound to the surface, and an amorphous face is one small patch, whose sites may not be typical. A product can fall back until its by-product leaves, or until a further step uses it up, which is assumed to take a second. An H atom that splits off an arriving molecule on a metal is assumed not to return. This method's transition states missed our check against measurements: r²SCAN+rVV10 put 18 of 19, mostly of small molecules on silicon and metals, lower against the gas than experiments do, and was off by 0.38 eV on average (76% of their mean size, or 3.7 decades in a rate at 250 °C), and rev-vdW-DF2 by 0.30 eV (59%). A second check judged r²SCAN+rVV10's mean errors by pass marks that we fixed beforehand. Its measurements are mostly of small molecules, and its desorptions mostly of weakly bound ones, near 200 K. The 55 free-energy barriers to desorption from metals were 22% off, mostly too high, which passes, but is no better than guessing one value for all (rev-vdW-DF2 was 30% off, mostly too low, and misses). Without Au and Ag r²SCAN+rVV10's error is 32%, which would miss. The 31 on bare oxides and graphite were 18% off, which passes (rev-vdW-DF2 was 29% off, and misses). The 20 prefactors of desorption were 1.5 decades off, mostly too high, which only just passes, but is no better than guessing one value for all. The 16 free-energy barriers to a first reaction on metals were 26% off, mostly too low, which misses (rev-vdW-DF2 was 26% off, mostly too low, and misses). The 14 free-energy barriers to a layer's decomposition on metals were 51% off, mostly too high, which misses, and is no better than guessing one value for all (rev-vdW-DF2 was 50% off, and misses). The worst was four times too high, in a perfect layer that left its fragments no free site, and 3 more layers gave no value. The 10 chances that a precursor reacts at a collision were 4.2 decades off, too high in 8, which misses, and is no better than guessing one value for all (rev-vdW-DF2 was 4.0 decades off, too high in 8, and misses). About half of those references are our estimates from the dose that saturates a face, whereas the calculation is for its best site. The 12 chances that H₂ or CH₄ reacts at a collision with a metal were 1.6 decades off, too high in 12, which passes (rev-vdW-DF2 was 1.0 decades off, too high in 10, and passes). The 43 full layers' densities were 27% off, which misses. On metals the outcome was right for 42 of 43 molecules that react on heating, and 18 of 27 that leave whole, which misses. Another 5 of its slowest cases hadn't ended. No rate was checked for a precursor of Mo, Ru or Hf, on a native oxide, or for any precursor on a layer. These are calculated steps on ideal slabs, and no forecast of whether or where a film grows, even where the methods agree. A rule that we built on such steps called 22 of 50 published cases of selective deposition rightly (44%), where always saying “no selectivity” gets 25."], "members": [{"member": "H₂ [hydrogen]", "note": "C₄H₇O* + H₂ → butanal + H*. In r²SCAN+rVV10 its products lie 1.03 eV above that top, which can matter more to its rate. Its cell is the wider one. The layer is crowded, in that its weakest molecule gains 0.4 eV less than a lone one in r²SCAN+rVV10. Any one molecule's loss can relieve that, so a fast loss may only thin the layer.", "r²SCAN+rVV10": 0.85, "rev-vdW-DF2": 0.8, "optB88-vdW": 0.84}, {"member": "H₂O [water]", "note": "C₄H₇O* + H₂O → butanal + OH*. Bonds other than its own changed too, and the energies include that. In r²SCAN+rVV10 its products lie 0.43 eV above that top, which can matter more to its rate. Its cell is the wider one. The face has rearranged under the bound molecule, in that 1 of its Ti–C bonds parted. The binding includes that, and no barrier to it was searched for. The layer is crowded, in that its weakest molecule gains 0.4 eV less than a lone one in r²SCAN+rVV10. Any one molecule's loss can relieve that, so a fast loss may only thin the layer. At the end of the path of C₄H₇O* + H₂O → butanal + OH*, what should leave has bonded to the rest of the co-reactant. So that state isn't the equation's products, and no energy is given for those on the surface. ", "r²SCAN+rVV10": 0.73, "rev-vdW-DF2": 0.69, "optB88-vdW": 0.71}], "agreement": {"margin": 0.03, "all methods": {"on_each_member's_sign": {"agree": 2, "disagree": 0}, "on_each_pair's_order": {"agree": 1, "disagree": 0}}, "rev-vdW-DF2 against r²SCAN+rVV10": {"on_each_member's_sign": {"agree": 2, "disagree": 0}, "on_each_pair's_order": {"agree": 1, "disagree": 0}, "mean_difference": -0.045, "mean_absolute_difference_as_percent_of_the_mean_size": 5.7, "mean_absolute_difference_in_changes_between_members_as_percent_of_their_mean_size": 8.3}, "optB88-vdW against r²SCAN+rVV10": {"on_each_member's_sign": {"agree": 2, "disagree": 0}, "on_each_pair's_order": {"agree": 1, "disagree": 0}, "mean_difference": -0.015, "mean_absolute_difference_as_percent_of_the_mean_size": 1.9, "mean_absolute_difference_in_changes_between_members_as_percent_of_their_mean_size": 8.3}}}, {"quantity": "the fastest reaction's effective free-energy barrier G at 250 °C and 10 Pa, in eV, such that its rate for a site is (kT/h) exp(−G/kT)", "methods_and_checks": ["Each member is the first loss from one small, full layer, of a molecule from its better-held half (or of the nearest pairs, for a disulfide). A molecule's going back as it came is left out of the losses by heat. Which sorts were searched depends on what lies near those molecules, such as a proton of the face's, so a difference between members may be their packings' doing. A lower path, or another reaction altogether, may exist. Plane-wave PAW DFT on slabs in the DFT code. Learned potentials proposed the structures, r²SCAN+rVV10 converged them, and any other method is a single point on those. Energies have no zero-point terms. The fastest of the searched reactions is taken for each member, by transition-state theory at 250 °C and 10 Pa, so its sort can change along the series. No rate can exceed the gas's collisions with a site. A star marks what is bound to the surface, and an amorphous face is one small patch, whose sites may not be typical. A product can fall back until its by-product leaves, or until a further step uses it up, which is assumed to take a second. An H atom that splits off an arriving molecule on a metal is assumed not to return. This method's transition states missed our check against measurements: r²SCAN+rVV10 put 18 of 19, mostly of small molecules on silicon and metals, lower against the gas than experiments do, and was off by 0.38 eV on average (76% of their mean size, or 3.7 decades in a rate at 250 °C), and rev-vdW-DF2 by 0.30 eV (59%). A second check judged r²SCAN+rVV10's mean errors by pass marks that we fixed beforehand. Its measurements are mostly of small molecules, and its desorptions mostly of weakly bound ones, near 200 K. The 55 free-energy barriers to desorption from metals were 22% off, mostly too high, which passes, but is no better than guessing one value for all (rev-vdW-DF2 was 30% off, mostly too low, and misses). Without Au and Ag r²SCAN+rVV10's error is 32%, which would miss. The 31 on bare oxides and graphite were 18% off, which passes (rev-vdW-DF2 was 29% off, and misses). The 20 prefactors of desorption were 1.5 decades off, mostly too high, which only just passes, but is no better than guessing one value for all. The 16 free-energy barriers to a first reaction on metals were 26% off, mostly too low, which misses (rev-vdW-DF2 was 26% off, mostly too low, and misses). The 14 free-energy barriers to a layer's decomposition on metals were 51% off, mostly too high, which misses, and is no better than guessing one value for all (rev-vdW-DF2 was 50% off, and misses). The worst was four times too high, in a perfect layer that left its fragments no free site, and 3 more layers gave no value. The 10 chances that a precursor reacts at a collision were 4.2 decades off, too high in 8, which misses, and is no better than guessing one value for all (rev-vdW-DF2 was 4.0 decades off, too high in 8, and misses). About half of those references are our estimates from the dose that saturates a face, whereas the calculation is for its best site. The 12 chances that H₂ or CH₄ reacts at a collision with a metal were 1.6 decades off, too high in 12, which passes (rev-vdW-DF2 was 1.0 decades off, too high in 10, and passes). The 43 full layers' densities were 27% off, which misses. On metals the outcome was right for 42 of 43 molecules that react on heating, and 18 of 27 that leave whole, which misses. Another 5 of its slowest cases hadn't ended. No rate was checked for a precursor of Mo, Ru or Hf, on a native oxide, or for any precursor on a layer. These are calculated steps on ideal slabs, and no forecast of whether or where a film grows, even where the methods agree. A rule that we built on such steps called 22 of 50 published cases of selective deposition rightly (44%), where always saying “no selectivity” gets 25."], "members": [{"member": "H₂ [hydrogen]", "note": "C₄H₇O* + H₂ → butanal + H*. In r²SCAN+rVV10 its products lie 1.03 eV above that top, which can matter more to its rate. In r²SCAN+rVV10 that rate is 10^-8.4 s⁻¹. Its cell is the wider one. The layer is crowded, in that its weakest molecule gains 0.4 eV less than a lone one in r²SCAN+rVV10. Any one molecule's loss can relieve that, so a fast loss may only thin the layer.", "r²SCAN+rVV10": 2.23, "rev-vdW-DF2": 2.01, "optB88-vdW": 2.22}, {"member": "H₂O [water]", "note": "C₄H₇O* + H₂O → butanal + OH*. Bonds other than its own changed too, and the energies include that. In r²SCAN+rVV10 its products lie 0.43 eV above that top, which can matter more to its rate. In r²SCAN+rVV10 that rate is 10^4.6 s⁻¹. Its cell is the wider one. The face has rearranged under the bound molecule, in that 1 of its Ti–C bonds parted. The binding includes that, and no barrier to it was searched for. The layer is crowded, in that its weakest molecule gains 0.4 eV less than a lone one in r²SCAN+rVV10. Any one molecule's loss can relieve that, so a fast loss may only thin the layer. At the end of the path of C₄H₇O* + H₂O → butanal + OH*, what should leave has bonded to the rest of the co-reactant. So that state isn't the equation's products, and no energy is given for those on the surface. ", "r²SCAN+rVV10": 0.87, "rev-vdW-DF2": 0.89, "optB88-vdW": 0.87}], "agreement": {"margin": 0.05, "all methods": {"on_each_member's_sign": {"agree": 2, "disagree": 0}, "on_each_pair's_order": {"agree": 1, "disagree": 0}}, "rev-vdW-DF2 against r²SCAN+rVV10": {"on_each_member's_sign": {"agree": 2, "disagree": 0}, "on_each_pair's_order": {"agree": 1, "disagree": 0}, "mean_difference": -0.1, "mean_absolute_difference_as_percent_of_the_mean_size": 7.7, "mean_absolute_difference_in_changes_between_members_as_percent_of_their_mean_size": 17.6}, "optB88-vdW against r²SCAN+rVV10": {"on_each_member's_sign": {"agree": 2, "disagree": 0}, "on_each_pair's_order": {"agree": 1, "disagree": 0}, "mean_difference": -0.005, "mean_absolute_difference_as_percent_of_the_mean_size": 0.3, "mean_absolute_difference_in_changes_between_members_as_percent_of_their_mean_size": 0.7}}}]}